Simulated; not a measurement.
{"formula": "Mg6ZrO8", "space_group": "Fm-3m", "property": "point defect", "of": {"defect": "interstitial H"}, "method": {"name": "HSE06 supercell at one k-point, with the atoms held where r²SCAN left them after a search in PBEsol, and corrected for its size", "program": "VASP 6.6.1, with our DFT code for the band gap and the permittivities, and pydefect 0.10.1 for the correction"}, "notes": ["Charges from +1 to −1 were calculated, in a supercell of 90 atoms whose images lie 10.5 Å apart. There, at one mean-value k-point, away from Γ, VASP relaxed eleven defect structures with PBEsol, and then, with r²SCAN, the best at each charge that the defect held. A relaxation stops, often at its first step in the second functional, once it is predicted to gain under 4 meV more in the first or 8 meV in the second, and that gain is counted. One that runs out of steps may have up to 50 meV left. The size correction (after Kumagai and Oba) uses a static permittivity of 12.2.", "Only its likeliest places were calculated, so a lower one may have been missed. Only the nearest neighbours are listed, so longer bonds may be left out.", "The remaining notes are on the crystal's structure and ground state.", "The gap in r²SCAN is typically 20 to 30% too narrow, by our tests."], "caution": "Some of these results are doubtful; see the notes after them.", "values": {"host_band_gap_eV": 6.21, "stable_charges": null, "transition_levels": [{"charges": "+1/-1", "above_valence_band_eV": null, "below_conduction_band_eV": null}]}, "structure": {"cell": {"a": 8.577}, "sites": [["Mg", "24d", 0, 0.25, 0.25], ["Zr", "4a", 0, 0, 0], ["O", "8c", 0.25, 0.25, 0.25], ["O", "24e", 0.2404, 0, 0]], "relaxed_in": "r²SCAN", "starting_structure": "a guess, made by putting other elements into a structure that a learned potential had relaxed, and scaling its cell"}, "ground_state": {"method": "r²SCAN", "program": "our DFT code", "energy_above_hull_meV_per_atom": 139, "magnetic_order": "none"}, "notes_on_the_results": {"notes": ["The perfect crystal gains by a distortion that a defect or a carrier set off in another calculation, so it is probably unstable at 0 K, and these numbers are for the undistorted form.", "VASP then ran HSE06 on three of the defect's structures and on the perfect cell, with the atoms held. Those are the states that were stable in r²SCAN or might become so, and the hybrid hasn't tested any other charge. The valence-band top is the perfect cell's highest level, moved by r²SCAN's step from its k-point to the true top, and the gap of 6.2 eV is HSE06's by our DFT code.", "As the Fermi level rises through the gap, the defect's charge seems to go from +1 to −1. (+1/−1) isn't settled: at a charge of 0, the study in r²SCAN, with self-interaction taken out, traps its electron, and the hybrid binds it less than that study does, and by under 0.6 eV if at all, on a structure from that study. Whatever that state's energy, the charges +1 and −1 cross 5.03 eV above the valence-band top and 1.19 eV below the conduction-band bottom, so the donor level is at least that deep. The charge of −1 may not be stable at all, since the state at a charge of 0 may lie lower.", "Counting from the valence-band top, the study from r²SCAN's energies, in the same gap, has (+1/0) at 4.79 eV; (0/−1) unsettled at 5.26 eV. That study's energy at a charge of 0 isn't plain r²SCAN's, whose self-interaction tends to spread a carrier. The trapped electron's energy is taken from its orbital, as calculated in the same structure without that carrier.", "At a charge of +1, it has 1 O at 0.97 Å. At a charge of −1, it has 3 Mg at 1.81 Å, 1 Zr at 1.85 Å and 4 O at 2.02 to 2.14 Å.", "With self-interaction taken out, the study in r²SCAN traps an electron 1.43 eV from the conduction-band bottom, at a charge of 0. Methods can differ by half an eV or more on such a carrier, even on one structure.", "These further numbers aren't settled. A state at a charge of 0 isn't counted, since a carrier is bound less than in r²SCAN with its self-interaction taken out. If it is counted, then by HSE06's own states, at +1, 0 and −1, the metastable (+1/0) lies 0.37 eV below the conduction-band bottom.", "HSE06 often makes so wide a gap too narrow, by a few tenths of an eV or, in the widest, by over 2 eV, so levels may lie further from one edge or both than is given, and one just inside the true gap may be missed."], "on_the_method": {"known_error": "This sort of defect wasn't checked systematically, but donors' levels deeper than 0.1 eV were 0.3 eV from measured ones on average, and anion vacancies' 0.5 eV."}}, "run_times": {"this_property": ["Our DFT code, r²SCAN single point (15 atoms, 4×4×4 k-mesh): 4 s on 4 vCPUs (AMD EPYC).", "Our DFT code, HSE06 single point with band energies (15 atoms, 3×3×3 k-mesh, bands at 1 k-point): 13 s on 16 vCPUs (AMD EPYC).", "Our DFT code, r²SCAN single point with band energies (15 atoms, 5×5×5 k-mesh, bands at 4 k-points): 6 s on 4 vCPUs (AMD EPYC).", "Our DFT code, r²SCAN DFPT Γ-point phonons, permittivity and Born charges with their ground state (15 atoms, 4×4×4 k-mesh, further k-points of its own for the field's response): 17 s on 16 vCPUs (AMD EPYC).", "pydefect, finite-size charge corrections, 18 runs: 2 to 3 s each on 4 vCPUs (AMD EPYC), summing to 40 s.", "Its runs, timed or not, include those on the perfect crystal, and the semilocal search for the defect's structures."]}}